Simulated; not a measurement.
{"formula": "Ge", "space_group": "Fd-3m", "property": "point defect", "of": {"defect": "Be on Ge's site"}, "method": {"name": "HSE06 supercell at one k-point, with the atoms relaxed from where r²SCAN left them after a search in PBEsol, and corrected for its size, with r²SCAN's changes of energy in a larger supercell of 128 atoms", "program": "VASP 6.6.1, with our DFT code for the band gap and the permittivities, and pydefect 0.10.1 for the correction", "known_error": "This sort of defect wasn't checked systematically, but donors' levels deeper than 0.1 eV were 0.3 eV from measured ones on average, and anion vacancies' 0.5 eV; those tests had no larger supercell and no relaxation in the hybrid. This method failed a later check on impurities in Ge, which was that check's only host with a gap under 1 eV. It missed 9 of 19 measured levels, and we allowed at most a fifth. With each missed one put at a band edge, it was off by 31% of the gap on average, and a guess of mid-gap by 24%. That leaves out 11 more, which it hadn't settled or hadn't been run for."}, "notes": ["Charges from 0 to −2 were calculated, in a supercell of 54 atoms whose images lie 12.0 Å apart. There, at one mean-value k-point, away from Γ, VASP relaxed eight defect structures with PBEsol, and then, with r²SCAN, the best at each charge that the defect held. A relaxation stops, often at its first step in the second functional, once it is predicted to gain under 4 meV more in the first or 8 meV in the second, and that gain is counted. One that runs out of steps may have up to 50 meV left. The size correction (after Kumagai and Oba) uses a static permittivity of 17.5. Across a direct gap of only 0.37 eV that permittivity may be too large, and so the correction too small.", "Only the nearest neighbours are listed, so longer bonds may be left out.", "A shallow level's depth isn't the hybrid's own, since the model takes its mass and permittivity from the study in r²SCAN."], "caution": "Some of these results are doubtful; see the notes after them.", "values": {"host_band_gap_eV": 0.77, "stable_charges": [0, -1, -2], "further_charges_may_be_stable": true, "transition_levels": [{"charges": "0/-1", "above_valence_band_eV": 0.01, "below_conduction_band_eV": 0.75, "kind": "shallow acceptor"}, {"charges": "-1/-2", "above_valence_band_eV": 0.05, "below_conduction_band_eV": 0.72, "kind": "shallow acceptor"}]}, "measured": ["Measured on Ge (Fd-3m): defect level above the valence band 0.06 eV (for Be, acceptor).", "Measured on Ge (Fd-3m): defect level above the valence band 24.81 meV (for Be, acceptor, ionization energy).", "Measured on Ge (Fd-3m): defect level above the valence band 24.5 meV (for Be, double acceptor, first level).", "Measured on Ge (Fd-3m): defect level above the valence band 24.81 meV (for Be, double acceptor, first level, optical ionisation).", "Measured on Ge (Fd-3m): defect level above the valence band 24 meV, or 0.024 eV (for Be, acceptor, photoionisation energy).", "Measured on Ge (Fd-3m): defect level above the valence band 25 meV (for Be, acceptor ionization energy).", "Measured on Ge (Fd-3m): defect level above the valence band 0.06 eV (for Be, acceptor, second level).", "Measured on Ge (Fd-3m): defect level above the valence band 0.023 eV (for Be, acceptor).", "Measured on Ge (Fd-3m): defect level above the valence band 24.8 meV (for Be, neutral double acceptor, optical absorption and/or photoconductivity)."], "structure": {"origin_choice": 2, "cell": {"a": 5.673}, "sites": [["Ge", "8a", 0.125, 0.125, 0.125]], "relaxed_in": "r²SCAN", "starting_structure": "a measured one from the Crystallography Open Database"}, "ground_state": {"method": "r²SCAN", "program": "our DFT code", "energy_above_hull_meV_per_atom": 0, "magnetic_order": "none"}, "notes_on_the_results": {"notes": ["VASP then relaxed the perfect cell and two of the defect's structures in HSE06, on the same lattice. The perfect cell's atoms hardly moved. The valence-band top is the perfect cell's highest level, moved by r²SCAN's step from its k-point to the true top, and the gap of 0.8 eV is HSE06's by our DFT code.", "With r²SCAN, VASP also relaxed the states that are stable or nearly so in a larger supercell, of 128 atoms whose images lie 16.0 Å apart, and corrected them likewise. That changed their energies by +0.01 eV at −2. HSE06 wasn't run in that cell, and its energies at those charges are given the same changes.", "As the Fermi level rises through the gap, the defect's charge goes from 0 to −1, then −2. (0/−1) is shallow: no deeper state of its hole was found, and a hydrogen-like model with a calculated band mass of 0.27 free-electron masses binds it by roughly 0.012 eV. (−1/−2) is shallow: no deeper state of its hole was found, and a hydrogen-like model with a calculated band mass of 0.27 free-electron masses binds it by roughly 0.048 eV. No positive state was found to be stable in the gap.", "Counting from the valence-band top, the study from r²SCAN's energies, in the same gap, has (0/−1) shallow, about 0.012 eV from the valence-band top by a hydrogen-like model; (−1/−2) shallow, about 0.048 eV from the valence-band top by a hydrogen-like model.", "At a charge of −2, it has 4 Ge at 2.24 Å, where Ge had 4 Ge at 2.46 Å.", "In HSE06 some of the charge is in a band at a charge of −1, so that state is left out.", "The defect's own relaxation in HSE06 gained 0.00 eV at −2.", "No run was made at a positive charge, since the search stops where PBEsol shows no level of the defect's own for more holes, so such a state isn't ruled out.", "These further numbers aren't settled. A state at a charge of −1 isn't counted, since some of the charge is in a band. If it is counted, then by HSE06's own states, at −1 and −2, (−1/−2) lies 0.31 eV above the valence-band top. The energy of so spread a hole depends on the cell. At its one k-point, the perfect crystal's highest filled level lies 0.22 eV below the valence-band top, and the hole gains up to 0.11 eV by exchange with itself.", "The functionals r²SCAN, HSE06 and DD-RSH-CAM agree that this defect can turn negative (an acceptor level), and that it is stable at a charge of 0, −1 and −2. A level counts here however deep it is, and needn't dope the crystal. Further charges may be stable in each. Of the levels that can be compared, (−1/−2) differs most: r²SCAN, HSE06 and DD-RSH-CAM make it shallow by the same hydrogen-like model, and differ by 1% of the gap. These results aren't independent: each hybrid starts from r²SCAN's structures and spins and tries no other charge, and r²SCAN takes HSE06's band edges.", "Across a series of dopants on Ge's site in this crystal, r²SCAN, HSE06 and DD-RSH-CAM mostly agree on the trend of the levels that all three give as values. Among 17 dopants, 51 pairs of those levels have the same charges and lie at least 5% of the gap apart in some functional, and all three put 48 of these pairs in the same order. That leaves out any level that one of them doesn't settle, on which they may agree less. On whether a dopant can turn positive, negative, both or neither anywhere in the gap, they agree for 21 of the 24 whose stable charges all three give.", "The remaining notes are on the crystal's structure and ground state.", "In r²SCAN, a gap as narrow as this crystal's is often half the real one, or less."]}, "run_times": {"this_property": ["Our DFT code, r²SCAN single point (2 atoms, 6×6×6 k-mesh): 4 s on 4 vCPUs (Intel Xeon).", "Our DFT code, HSE06 single point with band energies (2 atoms, 7×7×7 k-mesh, bands at 3 k-points): 10 s on 16 vCPUs (AMD EPYC).", "Our DFT code, r²SCAN single point with band energies (2 atoms, 7×7×7 k-mesh, bands at 4 k-points): 5 s on 4 vCPUs (Intel Xeon).", "Our DFT code, r²SCAN DFPT Γ-point phonons, permittivity and Born charges with their ground state (2 atoms, 9×9×9 k-mesh, further k-points of its own for the field's response): 20 s on 4 vCPUs (Intel Xeon).", "pydefect, finite-size charge corrections, 9 runs: 2 to 3 s each on 4 vCPUs (AMD EPYC), summing to 26 s.", "Its runs, timed or not, include those on the perfect crystal, and the semilocal search for the defect's structures."]}}